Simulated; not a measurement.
{"formula": "BaPb2Se3", "space_group": "Immm", "property": "refractive index and optical absorption", "method": {"name": "r²SCAN with spin–orbit coupling, by independent particles, with the shift that would give HSE06's gap without the coupling, and without excitons, local fields or phonons", "program": "dft", "known_error": "In our tests it missed 15 measured gaps of compounds of Tl, Pb or Bi by 0.4 eV on average, mostly too low, and eight refractive indices were 4% too high."}, "notes": ["Each transition is smeared by 0.1 eV, which limits how well an onset is placed.", "The remaining notes are on the crystal's structure and ground state.", "Without spin–orbit coupling, the gap in r²SCAN+rVV10 of a compound of Pb, Bi or Po can be far wider than the real one, as it is in PbTe and Bi₂Te₃.", "With spin–orbit coupling a gap in r²SCAN+rVV10 is usually too narrow, so it needn't be nearer the real one than the gap without."], "caution": "Some of these results are doubtful; see the notes after them.", "values": {"refractive_index_at_long_wavelengths": 3.38, "electronic_permittivity": 11.4, "refractive_index_at_589_nm": 4.14, "refractive_index_at_589_nm_by_polarisation": {"along a": 4.22, "along b": 4.33, "along c": 3.95}, "birefringence_at_long_wavelengths": 0.319, "birefringence_at_589_nm": 0.38, "abbe_number": null, "onset_of_direct_absorption_at_1_per_μm_eV": 1.34, "onset_above_band_gap_eV": 0.09, "onset_of_direct_absorption_at_10_per_μm_eV": 1.76, "direct_absorption_at_589_nm_per_μm": 21, "efficiency_of_an_ideal_solar_cell_0.5_μm_thick_by_direct_absorption_percent": 30.4}, "structure": {"cell": {"a": 4.444, "b": 6.312, "c": 13.39}, "sites": [["Ba", "2a", 0, 0, 0], ["Pb", "4i", 0, 0, 0.3337], ["Se", "2d", 0.5, 0, 0.5], ["Se", "4j", 0.5, 0, 0.1764]], "relaxed_in": "r²SCAN+rVV10", "starting_structure": "a calculated one from the Alexandria database"}, "ground_state": {"method": "r²SCAN+rVV10", "program": "dft", "energy_above_hull_meV_per_atom": 17, "magnetic_order": "none"}, "notes_on_the_results": {"notes": ["Every transition is moved up by 0.21 eV, which without the coupling would make the least direct gap 2.05 eV, as in HSE06. The coupling narrows r²SCAN's least direct gap by 0.80 eV, to 1.04 eV, which the shift makes 1.26 eV. It narrows r²SCAN's band gap by 0.70 eV, and the same change turns the 1.95 eV in HSE06 into 1.25 eV.", "The polarisations' onsets lie close together: their spread, from where one reaches 1 per μm to where all do, is 0.08 eV.", "Up to 8 eV, the mean ε₂, smoothed by 0.1 eV, has a peak of 20 at 2.8 eV.", "Light of 589 nm lies above the direct gap, so the index there is the real part of a complex one, which we haven't tested and which can change fast with the wavelength. The mean index rises by 0.3137 from 656 to 486 nm, for an Abbe number of 10.0, which doesn't count, since the crystal absorbs at or near those wavelengths.", "Sunlight (AM1.5G) offers 37.3 mA/cm² above the band gap of 1.25 eV, of which a film 500 nm thick on a mirror, with no reflection at its front, absorbs 34.5. With only the radiative loss of a perfect absorber with that gap, a film's efficiency would be 30.4%.", "Without the coupling, by the same functional and shift, absorption would reach 1 per μm at 2.05 eV, which is 0.10 eV above its band gap of 1.95 eV; the spread between polarisations would be 0.28 eV; at 589 nm the absorption would be 2.5 per μm and the index 4.14; a film's efficiency would be 20.3%."]}, "run_times": {"this_property": ["r²SCAN single point, 2 runs (6 atoms): 6 s (48 k-points) and 9 s (192 k-points) on 4 vCPUs (AMD EPYC).", "r²SCAN single point with band energies, 5 runs (6 atoms, 48 k-points): from 5 s (bands at 11 k-points) to 12 s (bands at 51 k-points) on 4 vCPUs (AMD EPYC), summing to 46 s.", "HSE06 single point with band energies (6 atoms, 48 k-points, bands at 6 k-points): 24 s on 16 vCPUs (AMD EPYC).", "r²SCAN+SOC single point with band energies (6 atoms, 48 k-points, with a search for the band edges over many further k-points): 5 s on 16 vCPUs (AMD EPYC).", "r²SCAN+SOC single point with independent-particle optics (6 atoms, 72 k-points, 4,608-point k-mesh for the optics, 164 bands): 3.0 min on 16 vCPUs (AMD EPYC).", "r²SCAN single point with independent-particle optics (6 atoms, 72 k-points, 4,608-point k-mesh for the optics, 82 bands): 61 s on 16 vCPUs (Intel Xeon).", "r²SCAN single point with independent-particle optics (6 atoms, 120 k-points, 60-point k-mesh for the optics, 82 bands, k·p interpolation between the k-points): 29 s on 4 vCPUs (AMD EPYC).", "Together these used 79 vCPU-minutes."]}}